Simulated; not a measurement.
{"material": "amorphous Si₇₁Sc₂₉ oxynitride with 11% N", "family": "silicate, aluminate and oxynitride glasses", "design": {"Al": 0, "Mg": 0, "Sr": 0, "La": 0, "Y": 0, "Sc": 29, "Ta": 0, "Ti": 0, "nitrogen": 11}, "nominal_atomic_percent": {"Si": 25.74, "Sc": 10.51, "O": 56.73, "N": 7.01}, "method": "A learned potential (a NEP fitted to r²SCAN) cooled 16 melts of about 400 atoms from 4001 K at 7 K/ps in LAMMPS. Anions were kept from pairing in the melts, and any percentage of N in the name is of the anions. The densities and neighbours are the potential's, at 300 K, over the 16 that stayed amorphous. The mean coordination counts the anions around a cation, which lie within 2.75 Å of Sc and 2.1 Å of Si, or 0.1 Å more for nitrogen. The neighbours are counted in the same way. The rest are means over small cells, which the potential quenched faster. r²SCAN in the DFT code relaxed the atoms without spin, in a cell whose volume the potential had set, and HSE06 was run on the result. A gap lies between a cell's highest filled and lowest empty levels at Γ, so tail and defect states count. The formation energy is from the elements' crystals and O₂ and N₂ molecules, with no correction. The quench is many orders of magnitude faster than any real melt's, and the glass has no hydrogen or pores, so a deposited film may be denser or lighter. This composition may crystallise, unmix or lose nitrogen when it is really melted.", "check_against_measurements": {"summary": "This method's density was compared with 56 measurements on bulk silicate, aluminate and oxynitride glasses, of which 23 were new after the potential's last refit. It was 4% low on average and 11% low at worst, in the only glass with Ta, and a change between two glasses was off by 3.7% (root mean square). Only one glass had Ti, and every one with nitrogen also had Mg, Sr, Sc, Y or La. The number density is the same quantity over the known mean mass, so it has the same errors. No deposited film was compared, and nor was any gap, formation energy or coordination number.", "properties": {"density": {"bar": "met", "least_change_taken_as_resolved": "8%"}, "number density": {"bar": "met", "least_change_taken_as_resolved": "8%"}}}, "density_g_per_cm3": {"mean": 2.699, "standard_error": 0.008}, "atoms_per_nm3": {"mean": 73.832, "standard_error": 0.224}, "mean_coordination": {"mean": 4.427, "standard_error": 0.007}, "formation_energy_ev_per_atom": {"mean": -2.859, "standard_error": 0.018}, "r2scan_gap_ev": {"mean": 3.607, "standard_error": 0.084}, "hse06_gap_ev": {"mean": 4.822, "standard_error": 0.075}, "each_glass_density_g_per_cm3": [2.701, 2.769, 2.671, 2.642, 2.713, 2.725, 2.681, 2.681, 2.735, 2.697, 2.665, 2.673, 2.691, 2.744, 2.685, 2.707], "neighbours": {"Sc": {"O": {"number": 4.917, "distance_angstrom": 2.157}, "N": {"number": 0.549, "distance_angstrom": 2.222}}, "Si": {"O": {"number": 3.367, "distance_angstrom": 1.636}, "N": {"number": 0.636, "distance_angstrom": 1.713}}}, "small_cells": {"asked": 6, "relaxed": 6, "with_hse06": 6, "whose_relaxation_ended_early": 0, "with_crystalline_order": 0}, "run_times": ["a learned potential's quench at 7 K/ps in LAMMPS, 4 melts to a run, 4 runs (400 atoms): 3,263 to 3,825 s each on 4 vCPUs (AMD EPYC).", "a learned potential's quench of 6 small cells in LAMMPS (80 atoms): 218 s on 4 vCPUs (AMD EPYC).", "r²SCAN relaxation, 6 runs (80 atoms): 21 to 178 s each on 16 vCPUs (AMD EPYC, Intel Xeon).", "r²SCAN single point, 6 runs (80 atoms): 6 to 24 s each on 16 vCPUs (AMD EPYC, Intel Xeon).", "HSE06 single point, 6 runs (80 atoms): 14 to 49 s each on 16 vCPUs (AMD EPYC, Intel Xeon)."]}